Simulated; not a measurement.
{"property": "hyperfine couplings of a paramagnetic defect, as ESR and ENDOR would see them", "host": "α-quartz SiO₂", "formula": "SiO2", "defect": "Ga on a site of Si next to an interstitial H", "symbol": "Ga_Si–H_i", "charge": 1, "spin_S": "1/2", "method": "Every coupling is calculated by DFT, and not measured, in the plane-wave PAW program VASP 6.6.1 (a patched build), with the tensors as in Szász, Hornos, Marsman and Gali (Phys. Rev. B 88, 075202). Each is under its method's name: the screened hybrid HSE06; DD-PBE0, an unscreened hybrid with a share of 1/ε∞ = 0.417 of exact exchange (with ε∞ from r²SCAN in our DFT code); the meta-GGA r²SCAN; or the GGA PBEsol. With less exact exchange a trapped carrier tends to spread further. The cell has 144 sites, on r²SCAN's lattice from our DFT code, with the Γ point alone, a cutoff of 405 eV and the PAW files Ga_d_GW, H, O and Si_GW. The starting structure and the spin came from an earlier search over sites, shapes and spins, in r²SCAN and HSE06 in our DFT code. HSE06 relaxed it at that spin, aiming at forces under 0.05 eV/Å. Each method was then made self-consistent at that one structure and spin, from HSE06's orbitals. The contact term includes VASP's perturbative term for the core's polarisation at O, which VASP finds with a GGA's potential in every method. It leaves out the frozen core's polarisation at Ga and Si. The calculation is scalar-relativistic, with no spin–orbit coupling, and so has no g shift and no orbital term. It has no vibrations either. Nuclear spins, moments and abundances are from EasySpin's table, after Stone (IAEA INDC(NDS)-0658 and 0650).", "lab_check": "For nuclei other than transition-metal guests' own, the method passed its check against 73 measured couplings of 45 centres: HSE06's median error in a coupling's size was 7%, with 65 within 30%. DD-PBE0's was 7%, r²SCAN's 10% and PBEsol's 19%. HSE06's median error in 16 measured quadrupole couplings' sizes was 8%, and 58 of 71 centres had the point group of their source's model. Signs weren't checked, and many of the measured values were read from abstracts or from others' tables. Another 8 measured centres have no finished calculation.", "known_error": "In tests in HSE06 on a few centres, the largest coupling of the atom with the most spin changed by up to 7% in a cell twice as large (5 centres, in SiC, AlN, Si₃N₄ and HfO₂), by up to 3% with a higher cutoff and finer grids (9 centres), and by under 1% when relaxed further (10). In the first two of those tests, weaker couplings changed by up to 11% and 6%. All of those were at the Γ point. For five more centres in smaller cells of InGaZnO₄, In₂O₃ and ZnO, three of them at a mean-value point, the higher cutoff and finer grids changed none by over 4%. In narrower gaps the spin reaches further, and the errors are larger: for Se⁺ in Si, in PBEsol, 512 sites on a mesh changed the nearest Si's coupling by about 20%, and a weaker one by over a factor of two. Each PAW file was tested on a few small radicals or free ions, against all-electron X2C in PySCF in the same functional, with the coupling's operator by our own code. Each isotope below has VASP's error in a for the worst test with s-like spin, and for the worst with pure p or d spin, whose a comes from polarisation alone, where there was such a test. Those errors are percentages of the all-electron HSE06 value, and a positive one lies on the side away from zero. With p or d spin, much of r²SCAN's and PBEsol's difference from HSE06 in a is this error in the core's treatment, so b and the atoms' spins compare the functionals more fairly. The field gradients weren't tested in that way. Quadrupole couplings of B, Zn, Ga, Ge and In may be somewhat off. Searching 61 defects again, with three times the random moves, found a lower state at 7 of their 183 stable charges (4%).", "definitions": "Couplings are for H = S·A·I, with the state's whole spin S, and include the sign of the isotope's magnetic moment. The isotropic part a is the contact term. The axial part b is half of the dipolar principal value of largest size, so an axial tensor has a + 2b along its axis and a − b across it. At g = 2, 28.0 MHz splits a line by 1 mT. Vzz is the electric field gradient's principal value of largest size, and η is |Vxx − Vyy|/|Vzz|. In the methods other than HSE06, b and Vzz are from the principal values whose axes lie nearest to HSE06's. An atom's spin is the net spin, in electrons, of all the space that is nearer to it than to any other atom, so a vacancy's is shared among its neighbours. The parts by angular momentum are those within its PAW sphere, which misses much of a diffuse orbital and can take in some of a neighbour's. Places are in Å from the defect's middle. They and the axes are in the Cartesian frame of the primitive cell below. A small v is a vacancy.", "notes": ["DD-PBE0 gathers the spin more tightly, and has a force of 1.0 eV/Å at this structure. In a host that screens so weakly HSE06 can still spread a hole too far."], "structure_in_HSE06": {"in_words": "One Ga lies on a 4-fold site of Si, with 4 O at 1.74 to 1.92 Å. One H lies between the sites, with 1 O at 0.98 Å. Those two atoms are 2.45 Å apart.", "atoms_as_element_x_y_z_spin": ["Ga 0.53 0.94 -0.58 -0.01", "H -0.53 -0.94 0.58 0.00", "O -0.54 0.03 0.73 0.00", "O -0.15 2.51 -0.92 0.00", "O 0.67 -0.32 -1.78 0.05", "O 2.19 1.23 0.31 0.80", "O -0.48 -2.94 0.31 0.00"]}, "spin_on_all_atoms_by_element": {"HSE06": {"Ga": -0.01, "H": 0.0, "O": 1.02, "Si": -0.02}, "DD-PBE0": {"Ga": -0.01, "H": 0.0, "O": 1.02, "Si": -0.01}, "r²SCAN": {"Ga": -0.01, "H": 0.0, "O": 1.03, "Si": -0.03}, "PBEsol": {"Ga": 0.0, "H": 0.0, "O": 1.02, "Si": -0.02}}, "isotopes": {"⁶⁹Ga": {"I": "3/2", "γ/2π_MHz/T": 10.248, "Q_barn": 0.171, "natural_abundance_percent": 60.108, "tests_on_radicals": {"with s-like spin": {"all_electron_a_in_HSE06_MHz": 1783, "VASP's_error_percent": {"HSE06": -1, "r²SCAN": -3, "PBEsol": 0}}, "with pure p spin": {"all_electron_a_in_HSE06_MHz": -310, "VASP's_error_percent": {"HSE06": 22, "r²SCAN": 31, "PBEsol": 5}}, "VASP's_error_in_b_in_HSE06_percent": -2}}, "¹H": {"I": "1/2", "γ/2π_MHz/T": 42.577, "natural_abundance_percent": 99.9885, "tests_on_radicals": {"with s-like spin": {"all_electron_a_in_HSE06_MHz": 1440, "VASP's_error_percent": {"HSE06": 0, "r²SCAN": 1, "PBEsol": 0}}}}, "¹⁷O": {"I": "5/2", "γ/2π_MHz/T": -5.774, "Q_barn": -0.0256, "natural_abundance_percent": 0.038, "tests_on_radicals": {"with s-like spin": {"all_electron_a_in_HSE06_MHz": -275, "VASP's_error_percent": {"HSE06": 3, "r²SCAN": 15, "PBEsol": 6}}, "with pure p spin": {"all_electron_a_in_HSE06_MHz": -58.8, "VASP's_error_percent": {"HSE06": 5, "r²SCAN": 69, "PBEsol": 19}}, "VASP's_error_in_b_in_HSE06_percent": 2}}, "²⁹Si": {"I": "1/2", "γ/2π_MHz/T": -8.465, "natural_abundance_percent": 4.6832, "tests_on_radicals": {"with s-like spin": {"all_electron_a_in_HSE06_MHz": -416, "VASP's_error_percent": {"HSE06": 1, "r²SCAN": -5, "PBEsol": 2}}, "with pure p spin": {"all_electron_a_in_HSE06_MHz": -145, "VASP's_error_percent": {"HSE06": 3, "r²SCAN": -15, "PBEsol": 8}}, "VASP's_error_in_b_in_HSE06_percent": -1}}}, "about_the_shells": "No symmetry was imposed on the runs. The approximate point group has those of the crystal's operations that keep the nearby atoms within 0.07 Å (0.2 Å in a flexible network, if its bonds match), and the main spins and their couplings within 15%, in HSE06 or on a mesh if one was run. Spins and tensors are averaged over it, since the supercell and its k-point often have less symmetry than the defect. Where they split like nuclei by more than that, the group found is too low. A shell is the nuclei of one element that lie about as far from the defect's middle and whose principal values match within about 5% of the largest, by symmetry or by chance. Its values are their mean, and its place, neighbours and axis are those of one of them. Only the defect's own atoms, those with the most spin and the most strongly coupled are given, and none that lies nearly as close to the defect's image in the next cell. The values are for one frozen structure, whose spin can be gathered on fewer atoms than ESR finds. A real centre that hops or tunnels between like distortions shows their average, and one on another of the host's sites may differ.", "approximate_point_group": "C1", "shells": [{"nucleus": "⁶⁹Ga", "count": 1, "role": "the defect's own", "place_Å": "0.53 0.94 -0.58", "from_the_nearest_atom_with_the_most_spin_Å": 1.91, "neighbours": "4 O at 1.74 to 1.92 Å", "spin_on_each_atom": {"HSE06": -0.007, "DD-PBE0": -0.006, "r²SCAN": -0.008, "PBEsol": -0.004}, "spin_in_its_sphere_in_HSE06": {"s": -0.005, "p": -0.01, "d": 0.005}, "isotropic_a_MHz": {"HSE06": -86.2, "DD-PBE0": -77.4, "r²SCAN": -92.6, "PBEsol": -67.9}, "axial_b_MHz": {"HSE06": 1.52, "DD-PBE0": 1.03, "r²SCAN": 2.1, "PBEsol": 2.05}, "principal_values_in_HSE06_MHz": [-88.7, -86.7, -83.1], "axis_of_b_in_HSE06": "0.21 0.71 0.67", "quadrupole_coupling_eQVzz/h_MHz": {"HSE06": -56.9, "DD-PBE0": -60.3, "r²SCAN": -51.0, "PBEsol": -48.0}, "η_in_HSE06": 0.42}, {"nucleus": "¹H", "count": 1, "role": "the defect's own", "place_Å": "-0.53 -0.94 0.58", "from_the_nearest_atom_with_the_most_spin_Å": 3.49, "neighbours": "1 O at 0.98 Å", "spin_on_each_atom": {"HSE06": 0.0, "DD-PBE0": 0.0, "r²SCAN": 0.0, "PBEsol": 0.0}, "isotropic_a_MHz": {"HSE06": 0.06, "DD-PBE0": 0.09, "r²SCAN": 0.11, "PBEsol": 0.18}, "axial_b_MHz": {"HSE06": 1.39, "DD-PBE0": 1.56, "r²SCAN": 1.05, "PBEsol": 0.82}, "principal_values_in_HSE06_MHz": [2.84, -1.51, -1.15], "axis_of_b_in_HSE06": "0.79 0.60 -0.12"}, {"nucleus": "¹⁷O", "count": 1, "role": "the one with the most spin in HSE06", "place_Å": "2.19 1.23 0.31", "neighbours": "1 Si at 1.70 Å and 1 Ga at 1.91 Å", "spin_on_each_atom": {"HSE06": 0.801, "DD-PBE0": 0.906, "r²SCAN": 0.604, "PBEsol": 0.46}, "spin_in_its_sphere_in_HSE06": {"s": 0.012, "p": 0.643}, "isotropic_a_MHz": {"HSE06": -50.0, "DD-PBE0": -67.5, "r²SCAN": -71.8, "PBEsol": -17.4}, "core's_part_of_a_in_HSE06_MHz": 102, "axial_b_MHz": {"HSE06": -121, "DD-PBE0": -135, "r²SCAN": -92.4, "PBEsol": -68.0}, "principal_values_in_HSE06_MHz": [-293, 72.1, 70.7], "axis_of_b_in_HSE06": "-0.34 0.67 0.66", "quadrupole_coupling_eQVzz/h_MHz": {"HSE06": -12.5, "DD-PBE0": -14.6, "r²SCAN": -8.39, "PBEsol": -5.06}, "η_in_HSE06": 0.68}, {"nucleus": "¹⁷O", "count": 1, "place_Å": "3.19 1.70 2.58", "from_the_nearest_atom_with_the_most_spin_Å": 2.53, "neighbours": "2 Si at 1.59 to 1.64 Å", "spin_on_each_atom": {"HSE06": 0.081, "DD-PBE0": 0.045, "r²SCAN": 0.098, "PBEsol": 0.094}, "spin_in_its_sphere_in_HSE06": {"s": 0.002, "p": 0.074}, "isotropic_a_MHz": {"HSE06": -13.0, "DD-PBE0": -13.3, "r²SCAN": -15.6, "PBEsol": -6.53}, "core's_part_of_a_in_HSE06_MHz": 12.1, "axial_b_MHz": {"HSE06": -14.8, "DD-PBE0": -9.02, "r²SCAN": -17.1, "PBEsol": -15.5}, "principal_values_in_HSE06_MHz": [-42.7, 1.92, 1.65], "axis_of_b_in_HSE06": "0.61 -0.38 0.70", "quadrupole_coupling_eQVzz/h_MHz": {"HSE06": -4.76, "DD-PBE0": -5.2, "r²SCAN": -4.28, "PBEsol": -4.25}, "η_in_HSE06": 0.41}, {"nucleus": "²⁹Si", "count": 1, "place_Å": "3.19 0.54 1.49", "from_the_nearest_atom_with_the_most_spin_Å": 1.7, "neighbours": "4 O at 1.58 to 1.70 Å", "spin_on_each_atom": {"HSE06": -0.015, "DD-PBE0": -0.012, "r²SCAN": -0.015, "PBEsol": -0.009}, "spin_in_its_sphere_in_HSE06": {"s": -0.004, "p": -0.01, "d": -0.005}, "isotropic_a_MHz": {"HSE06": 29.9, "DD-PBE0": 30.4, "r²SCAN": 28.0, "PBEsol": 21.5}, "axial_b_MHz": {"HSE06": 0.66, "DD-PBE0": 0.69, "r²SCAN": 0.42, "PBEsol": 0.2}, "principal_values_in_HSE06_MHz": [31.2, 29.8, 28.7]}, {"nucleus": "¹⁷O", "count": 1, "place_Å": "4.54 0.29 0.69", "from_the_nearest_atom_with_the_most_spin_Å": 2.56, "neighbours": "2 Si at 1.58 to 1.64 Å", "spin_on_each_atom": {"HSE06": 0.059, "DD-PBE0": 0.037, "r²SCAN": 0.068, "PBEsol": 0.067}, "spin_in_its_sphere_in_HSE06": {"s": 0.001, "p": 0.054}, "isotropic_a_MHz": {"HSE06": -2.86, "DD-PBE0": -3.36, "r²SCAN": -6.05, "PBEsol": -1.31}, "core's_part_of_a_in_HSE06_MHz": 9.01, "axial_b_MHz": {"HSE06": -11.0, "DD-PBE0": -7.57, "r²SCAN": -12.2, "PBEsol": -11.2}, "principal_values_in_HSE06_MHz": [-24.9, 8.28, 8.0], "axis_of_b_in_HSE06": "0.78 -0.05 0.63", "quadrupole_coupling_eQVzz/h_MHz": {"HSE06": -5.0, "DD-PBE0": -5.28, "r²SCAN": -4.72, "PBEsol": -4.75}, "η_in_HSE06": 0.39}, {"nucleus": "¹⁷O", "count": 1, "place_Å": "0.67 -0.32 -1.78", "from_the_nearest_atom_with_the_most_spin_Å": 3.01, "neighbours": "1 Si at 1.60 Å and 1 Ga at 1.74 Å", "spin_on_each_atom": {"HSE06": 0.048, "DD-PBE0": 0.022, "r²SCAN": 0.086, "PBEsol": 0.087}, "spin_in_its_sphere_in_HSE06": {"s": 0.001, "p": 0.043}, "isotropic_a_MHz": {"HSE06": -0.37, "DD-PBE0": -1.11, "r²SCAN": -6.39, "PBEsol": -1.27}, "core's_part_of_a_in_HSE06_MHz": 7.12, "axial_b_MHz": {"HSE06": -8.63, "DD-PBE0": -4.5, "r²SCAN": -14.3, "PBEsol": -13.7}, "principal_values_in_HSE06_MHz": [-17.6, 8.37, 8.16], "axis_of_b_in_HSE06": "0.70 0.43 0.57", "quadrupole_coupling_eQVzz/h_MHz": {"HSE06": -5.66, "DD-PBE0": -5.79, "r²SCAN": -5.15, "PBEsol": -5.19}, "η_in_HSE06": 0.52}, {"nucleus": "²⁹Si", "count": 1, "place_Å": "4.11 2.90 3.21", "from_the_nearest_atom_with_the_most_spin_Å": 3.86, "neighbours": "4 O at 1.60 to 1.64 Å", "spin_on_each_atom": {"HSE06": -0.001, "DD-PBE0": 0.0, "r²SCAN": -0.002, "PBEsol": -0.001}, "spin_in_its_sphere_in_HSE06": {"p": -0.001, "d": 0.001}, "isotropic_a_MHz": {"HSE06": 4.29, "DD-PBE0": 1.81, "r²SCAN": 6.53, "PBEsol": 5.38}, "axial_b_MHz": {"HSE06": -0.48, "DD-PBE0": -0.41, "r²SCAN": -0.42, "PBEsol": -0.37}, "principal_values_in_HSE06_MHz": [4.85, 4.7, 3.32], "axis_of_b_in_HSE06": "0.50 0.67 0.55"}], "agreement_between_methods": {"about": "Each is against HSE06. The overlap is 1 − Σ|s − s′|/Σ(|s| + |s′|) over all atoms, and is 1 where their spins are the same. The counts and the mean are over the shells above that have a principal value of 5 MHz or more in HSE06, and the mean is of the changes' sizes, in the principal value whose axis lies nearest to that of HSE06's largest.", "DD-PBE0": {"overlap_of_the_atoms'_spins": 0.89, "shells_with_the_same_sign_of_a": "6 of 6", "same_strongest_shell": true, "mean_change_in_the_largest_principal_value_percent": 20}, "r²SCAN": {"overlap_of_the_atoms'_spins": 0.81, "shells_with_the_same_sign_of_a": "6 of 6", "same_strongest_shell": true, "mean_change_in_the_largest_principal_value_percent": 28}, "PBEsol": {"overlap_of_the_atoms'_spins": 0.67, "shells_with_the_same_sign_of_a": "6 of 6", "same_strongest_shell": true, "mean_change_in_the_largest_principal_value_percent": 29}}, "host_crystal": {"space_group": "P3_221", "primitive_cell_Å": ["4.9192 0.0000 0.0000", "-2.4596 4.2602 0.0000", "0.0000 0.0000 5.4160"], "supercell_matrix": [[-2, 1, 0], [-2, -3, 0], [2, 1, 2]], "nearest_image_Å": 13}, "run_times": ["a rough start in PBEsol or PBEsol+U, an HSE06 relaxation, and the couplings in HSE06 and then in the three other methods, in VASP (145 atoms): 6,125 s on 16 vCPUs (AMD EPYC)."]}